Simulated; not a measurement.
{"formula": "TlBiS2", "space_group": "R-3m", "property": "relaxed structure and ground state", "method": {"name": "r²SCAN", "program": "VASP 6.6.1", "in_general": "The crystal is relaxed with density functional theory in VASP, a plane-wave PAW code, using r²SCAN, a meta-GGA functional, with spin. DFT starts from a learned potential's guess (PET-MAD or PET-OMat) where that lies near the starting structure, and from the starting structure too where the guess goes far. A few collinear magnetic orders are tried wherever a moment survives, and the relaxation keeps the starting symmetry unless such an order lowers it. All this is at 0 K, for perfectly ordered crystals, without zero-point energy, spin–orbit coupling, a Hubbard U or long-range dispersion forces. VASP gives the energies, forces and stresses, and our own optimiser moves the atoms and the cell, with the stress corrected for the finite cutoff.", "caveats": ["Spin–orbit coupling, which is left out, may narrow or close this gap. In our tests on 266 insulators with bismuth, pooled over methods from PBE and r²SCAN to hybrids and G₀W₀, it took 0.45 eV off the gap in the median, and up to 1.7."]}, "values": {"volume_Å3_per_atom": 27.31, "density_g_per_cm3": 7.26, "formation_energy_eV_per_atom": -0.494, "cohesive_energy_eV_per_atom": 3.05, "band_gap_eV": 0.72, "least_direct_gap_eV": 0.72, "magnetic_order": "none"}, "structure": {"cell": {"a": 4.122, "c": 22.27}, "sites": [["Tl", "3a", 0, 0, 0], ["Bi", "3b", 0, 0, 0.5], ["S", "6c", 0, 0, 0.2369]], "relaxed_in": "r²SCAN", "starting_structure": "a measured one from the Crystallography Open Database", "before_relaxation": {"space_group": "R-3m", "cell": {"a": 4.104, "c": 21.872}, "sites": [["Tl", "3a", 0, 0, 0], ["Bi", "3b", 0, 0, 0.5], ["S", "6c", 0, 0, 0.2376]]}}, "measured": ["Measured at 295 K: a = 4.104 Å and c = 21.872 Å (Teske and Bensch, Acta Crystallographica E, 2006; COD 2209681). The relaxed volume is 2.7% larger. In the measured cell, the relaxed fractional coordinates put every atom within 0.02 Å of its measured place."], "notes_on_the_results": {"notes": ["Relaxed TlBiS₂: space group R-3m, 4 atoms in the primitive cell, 27.31 Å³ per atom, 7.26 g/cm³", "Neighbours: Tl has 6 S at 3.21 Å [TlS₆ octahedron, angles 80 to 100°]. Bi has 6 S at 2.85 Å [BiS₆ octahedron]. S has 3 Bi at 2.85 Å and 3 Tl at 3.21 Å.", "Formation energy: −0.494 eV per atom, from hcp Tl (space group P6_3/mmc), rhombohedral Bi (space group R-3m) and orthorhombic S₈ (space group Fddd).", "Magnetism: no moments survive from a start with parallel spins.", "Band gap (r²SCAN): 0.72 eV, direct, at Γ. Spin–orbit coupling, which is left out, may narrow or close this gap. In our tests on 266 insulators with bismuth, pooled over methods from PBE and r²SCAN to hybrids and G₀W₀, it took 0.45 eV off the gap in the median, and up to 1.7."]}, "run_times": {"this_calculation": ["VASP, r²SCAN single point (4 atoms, 49 k-points, spin-polarised, light settings): 35 s on 4 vCPUs (AMD EPYC).", "The learned potential PET-OMat, finite-difference Hessian to precondition DFT's relaxation, 2 runs (4 atoms): 8 to 11 s each on 4 vCPUs.", "VASP, r²SCAN relaxation, 2 runs (4 atoms, 3 steps): 2.3 min (108 k-points) and 3.1 min (196 k-points) on 4 vCPUs (AMD EPYC).", "VASP, r²SCAN single point with band energies (4 atoms, 196 k-points, bands at 164 k-points): 3.0 min on 4 vCPUs (Intel Xeon).", "Together these used 37 vCPU-minutes."]}}